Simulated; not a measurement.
{"series": "Core levels of the compounds M(OtBu)4, as free molecules", "what_changes": "the central atom M", "about": "These values are gathered from the members' own records, and the series may have further members that aren't given here. A pair of members is compared in the methods that have both. The methods disagree on it if two put it in opposite orders, each by more than any stated margin, and it's otherwise too close to tell if one is within that margin. Signs are counted likewise. A percentage is null where the mean size is within the margin. Agreement between methods doesn't show that they're right.", "quantities": [{"quantity": "C 1s binding energy from the vacuum level, in eV", "methods_and_checks": ["Plane-wave PAW DFT in VASP 6.6.1, as the difference of total energies with and without a core hole, corrected on a surface for the hole's periodic images. Each functional takes the same structure, which r²SCAN+rVV10 in our DFT code relaxed, mostly from a learned potential's proposal. Each element's binding energies are tied to one measured line, so the functionals' agreement on their size shows little, and it's their changes between members that test them. The runs have a frozen core, and on our test molecules r²SCAN's 2p shifts of Al, Si, P and S were on average 6 to 7% larger than all-electron PySCF's, by up to 0.6 eV, and some metals' were off by as large a share or more. A small shift whose initial- and final-state parts nearly cancel can be off by a larger one. A member with unlike atoms of an element gives the sort that its note names. Unless the quantity names an element, that atom can be of another element from one member to the next, as the one that binds comes first. Outside metals each face has its own zero, its vacuum level, so a change of binding energy between faces includes that of their potentials, and spectra wouldn't show it as it stands. Members can differ in their site and coverage, and their own records have the known errors."], "members": [{"member": "Ti(OtBu)4", "note": "1s of C bonded to 3 H and C", "r²SCAN": 290.04, "HSE06": 290.07, "RPBE": 290.0, "PBEsol": 290.07}, {"member": "Zr(OtBu)4", "note": "1s of C bonded to 3 H and C; its sort is unchecked against measurements", "r²SCAN": 290.01, "HSE06": 290.04, "RPBE": 289.97, "PBEsol": 290.04}, {"member": "Sn(OtBu)4", "note": "1s of C bonded to 3 H and C", "r²SCAN": 290.06, "HSE06": 290.09, "RPBE": 290.02, "PBEsol": 290.09}, {"member": "Hf(OtBu)4", "note": "1s of C bonded to 3 H and C; its sort is unchecked against measurements", "r²SCAN": 290.03, "HSE06": 290.05, "RPBE": 289.99, "PBEsol": 290.06}], "agreement": {"margin": 0.1, "all methods": {"on_each_member's_sign": {"agree": 4, "disagree": 0}, "on_each_pair's_order": {"agree": 0, "disagree": 0, "too_close_to_tell": 6}}, "HSE06 against r²SCAN": {"on_each_member's_sign": {"agree": 4, "disagree": 0}, "on_each_pair's_order": {"agree": 0, "disagree": 0, "too_close_to_tell": 6}, "mean_difference": 0.0275, "mean_absolute_difference_as_percent_of_the_mean_size": 0.0, "mean_absolute_difference_in_changes_between_members_as_percent_of_their_mean_size": null}, "RPBE against r²SCAN": {"on_each_member's_sign": {"agree": 4, "disagree": 0}, "on_each_pair's_order": {"agree": 0, "disagree": 0, "too_close_to_tell": 6}, "mean_difference": -0.04, "mean_absolute_difference_as_percent_of_the_mean_size": 0.0, "mean_absolute_difference_in_changes_between_members_as_percent_of_their_mean_size": null}, "PBEsol against r²SCAN": {"on_each_member's_sign": {"agree": 4, "disagree": 0}, "on_each_pair's_order": {"agree": 0, "disagree": 0, "too_close_to_tell": 6}, "mean_difference": 0.03, "mean_absolute_difference_as_percent_of_the_mean_size": 0.0, "mean_absolute_difference_in_changes_between_members_as_percent_of_their_mean_size": null}}}, {"quantity": "O 1s binding energy from the vacuum level, in eV", "methods_and_checks": ["Plane-wave PAW DFT in VASP 6.6.1, as the difference of total energies with and without a core hole, corrected on a surface for the hole's periodic images. Each functional takes the same structure, which r²SCAN+rVV10 in our DFT code relaxed, mostly from a learned potential's proposal. Each element's binding energies are tied to one measured line, so the functionals' agreement on their size shows little, and it's their changes between members that test them. The runs have a frozen core, and on our test molecules r²SCAN's 2p shifts of Al, Si, P and S were on average 6 to 7% larger than all-electron PySCF's, by up to 0.6 eV, and some metals' were off by as large a share or more. A small shift whose initial- and final-state parts nearly cancel can be off by a larger one. A member with unlike atoms of an element gives the sort that its note names. Unless the quantity names an element, that atom can be of another element from one member to the next, as the one that binds comes first. Outside metals each face has its own zero, its vacuum level, so a change of binding energy between faces includes that of their potentials, and spectra wouldn't show it as it stands. Members can differ in their site and coverage, and their own records have the known errors."], "members": [{"member": "Ti(OtBu)4", "note": "1s of O bonded to C and Ti", "r²SCAN": 536.16, "HSE06": 536.17, "RPBE": 536.01, "PBEsol": 536.28}, {"member": "Zr(OtBu)4", "note": "1s of O bonded to C and Zr; its sort is unchecked against measurements", "r²SCAN": 536.1, "HSE06": 536.09, "RPBE": 535.96, "PBEsol": 536.22}, {"member": "Sn(OtBu)4", "note": "1s of O bonded to C and Sn", "r²SCAN": 536.43, "HSE06": 536.45, "RPBE": 536.29, "PBEsol": 536.54}, {"member": "Hf(OtBu)4", "note": "1s of O bonded to C and Hf; its sort is unchecked against measurements", "r²SCAN": 536.22, "HSE06": 536.2, "RPBE": 536.08, "PBEsol": 536.35}], "agreement": {"margin": 0.1, "all methods": {"on_each_member's_sign": {"agree": 4, "disagree": 0}, "on_each_pair's_order": {"agree": 4, "disagree": 0, "too_close_to_tell": 2}}, "HSE06 against r²SCAN": {"on_each_member's_sign": {"agree": 4, "disagree": 0}, "on_each_pair's_order": {"agree": 4, "disagree": 0, "too_close_to_tell": 2}, "mean_difference": 0.0, "mean_absolute_difference_as_percent_of_the_mean_size": 0.0, "mean_absolute_difference_in_changes_between_members_as_percent_of_their_mean_size": 13.3}, "RPBE against r²SCAN": {"on_each_member's_sign": {"agree": 4, "disagree": 0}, "on_each_pair's_order": {"agree": 4, "disagree": 0, "too_close_to_tell": 2}, "mean_difference": -0.142, "mean_absolute_difference_as_percent_of_the_mean_size": 0.0, "mean_absolute_difference_in_changes_between_members_as_percent_of_their_mean_size": 2.9}, "PBEsol against r²SCAN": {"on_each_member's_sign": {"agree": 4, "disagree": 0}, "on_each_pair's_order": {"agree": 4, "disagree": 0, "too_close_to_tell": 2}, "mean_difference": 0.12, "mean_absolute_difference_as_percent_of_the_mean_size": 0.0, "mean_absolute_difference_in_changes_between_members_as_percent_of_their_mean_size": 5.7}}}]}